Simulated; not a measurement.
{"material": "amorphous SiO₂/largely crystalline HfO₂ with an oxide layer of 50% Ag and 50% Sn", "family": "dipole layers between amorphous silica and largely crystalline hafnia", "design": {"dopant": "Ag", "codopant": "Sn", "share": 50}, "added_cations_1e14_per_cm2": {"Ag": 3.63, "Sn": 3.63}, "method": "Learned potentials made this structure. NEP89 quenched the two films, and PET-MAD relaxed them, and then, with every mass set to 25 u, melted the middle of the stack at 5000 K, held it at 3200 K for 4.5 ps, cooled it to 1400 K in 9 ps and then to 100 K, and relaxed it. r²SCAN at 500 eV (PAW, Γ point, dipole correction) then relaxed it for up to 12 steps, towards 0.12 eV/Å. Atoms tagged 0 stayed where the potentials put them, and those tagged 2 moved as one body. The undoped stacks' and crystalline oxides' values were calculated beforehand in the DFT code, with the same PAW files. A threshold shift is the vacuum step of a blank, which is the same stack with a layer of HfO₂, less this stack's.", "check_against_measurements": "This method missed its check: for six elements, differences between mean shifts were 0.32 V off, where 0.25 was allowed and predicting no change gives 0.44. That supports a large change's direction, and not its size. The other quantities are unchecked. No measured shift was compared for Ag. No measured shift was compared for Sn.", "limits": "There is no silicon channel, gate metal or fixed charge, and the layer was put at the interface by hand. The potentials have no explicit long-range electrostatics. PET-MAD's energies favour large dipoles more than r²SCAN's do, so it probably exaggerates differences between layers. The slab's free faces can set its gap. The melt's height is fixed by an assumed volume for each oxide, which the added thickness mostly repeats.", "note": "This is one small glass. Its step scatters from glass to glass by 0.6 to 1.2 V, depending on the layer, so only the mean of many is a prediction. A state's shares are as the DFT code divides it among the atoms, and another division would give other shares.", "zero_of_the_shifts": "The blank only adds HfO₂ to HfO₂, which should shift nothing, yet its vacuum step lies 0.26 ± 0.05 V from that of the stack with no layer, for an unknown cause. So the zero of these shifts is unsure by about that much, and those from the blank were mostly more negative than the measured ones.", "threshold_shift_of_all_cells_V": {"mean": -0.548, "standard_error": 0.089, "cells": 108, "mean_from_the_stack_with_no_layer": -0.274}, "r2SCAN": {"vacuum_step_hafnia_less_silica_eV": -1.015, "slab_gap_eV": 1.604, "highest_filled_state_shares": {"O": 0.45, "Si": 0.0, "Hf": 0.01, "Sn": 0.02, "Ag": 0.52}, "lowest_empty_state_shares": {"O": 0.49, "Si": 0.01, "Hf": 0.04, "Sn": 0.29, "Ag": 0.17}, "threshold_shift_V": -0.846, "largest_force_left_eV_per_angstrom": 0.091, "dopants": {"Ag": {"effective_coordination_number": 3.13, "oxygen_bond_angstrom": 2.284, "share_of_its_oxygens_on_Si": 0.5, "share_of_its_oxygens_on_Hf": 0.58}, "Sn": {"effective_coordination_number": 4.73, "oxygen_bond_angstrom": 2.014, "share_of_its_oxygens_on_Si": 0.12, "share_of_its_oxygens_on_Hf": 0.82}}, "Si_O_Si_bridges": 45, "oxygens_on_one_Si": 6, "O_O_bonds": 0}, "structure_from_the_learned_potentials": {"cell_angstrom": [10.5, 10.5, 29.0], "elements": "O O O O Si O Si O O O O O Si O O Si Si Si O Si Si O O O Si O Si O O Si O O O Si O O O O O Si Si O O Si O O O O O Si Si O O O O O O Si Si O Si O O O Si Si O O Si O O Si O Hf Hf O O O O O O O O O O O O Hf O O Hf Hf O O O Hf Hf O O Hf O Hf Hf O Hf Hf Hf Hf O O Hf O Hf O O O O O O O O O O Hf O O O O Hf Hf Hf Hf O O O O Hf O Hf O O Hf O O Sn O O Ag Sn O O Ag O Ag Sn Sn O O O O Ag O", "tags": "010011110010000101000110111100010010000011101100100010111111000110101101212112222211122112221222111211121121112222121111211121222112122222212111111111111111111111", "positions_angstrom": [[7.958, 3.794, 7.737], [5.989, 8.428, 10.14], [5.118, 6.359, 5.437], [9.864, 5.05, 6.186], [2.978, 9.566, 9.691], [0.93, 2.766, 9.929], [3.519, 5.001, 10.754], [6.732, 10.273, 12.569], [9.252, 0.925, 7.888], [0.346, 1.408, 5.755], [4.593, 4.117, 11.691], [6.62, 9.999, 7.751], [1.799, 3.466, 8.699], [5.679, 4.941, 7.526], [5.818, 0.955, 5.578], [0.781, 6.465, 11.741], [1.825, 1.175, 6.433], [4.813, 7.707, 11.034], [1.164, 7.209, 6.644], [4.845, 2.131, 6.128], [5.746, 4.946, 5.893], [6.288, 3.611, 9.764], [6.482, 2.235, 11.93], [1.703, 10.051, 6.438], [1.002, 1.255, 10.541], [3.415, 8.594, 10.929], [8.428, 5.869, 11.984], [7.324, 4.692, 11.815], [5.318, 7.782, 7.766], [0.31, 5.913, 7.218], [3.46, 8.271, 6.092], [2.142, 5.577, 11.462], [8.858, 8.914, 8.917], [5.643, 9.071, 8.7], [0.955, 7.388, 13.081], [2.117, 8.838, 8.517], [7.311, 4.863, 5.428], [4.976, 3.59, 5.376], [1.847, 2.175, 7.721], [2.095, 8.552, 6.918], [9.446, 7.475, 9.57], [0.99, 1.296, 12.161], [7.76, 0.59, 10.176], [9.296, 1.217, 6.259], [2.302, 6.268, 17.743], [3.125, 4.04, 9.487], [4.357, 10.012, 9.018], [9.771, 6.56, 8.243], [8.347, 6.852, 10.639], [6.4, 3.652, 8.21], [5.002, 7.804, 6.166], [8.697, 2.614, 5.682], [0.337, 7.445, 10.481], [8.28, 0.032, 5.709], [10.305, 0.269, 10.106], [8.891, 1.268, 12.489], [4.413, 6.282, 10.335], [8.975, 0.036, 9.222], [7.477, 0.926, 11.764], [10.022, 5.435, 11.977], [6.719, 10.214, 6.113], [3.318, 1.574, 5.855], [5.481, 2.404, 7.638], [0.047, 1.844, 14.443], [10.29, 0.872, 13.176], [8.514, 4.124, 6.24], [2.346, 0.46, 10.163], [6.064, 8.851, 5.489], [6.152, 3.705, 11.338], [8.085, 6.398, 13.481], [1.253, 4.799, 7.95], [0.402, 8.391, 14.295], [6.27, 2.517, 21.8], [8.679, 9.484, 19.512], [7.735, 2.515, 23.192], [10.14, 7.804, 20.029], [10.072, 4.25, 19.964], [1.017, 6.017, 21.803], [1.017, 9.522, 21.8], [1.02, 2.52, 21.81], [8.993, 9.53, 21.602], [3.781, 7.771, 23.559], [4.784, 4.297, 20.038], [7.678, 0.788, 19.76], [9.759, 7.655, 15.16], [6.587, 4.263, 23.622], [3.744, 9.532, 21.603], [8.5, 5.996, 15.575], [7.557, 2.27, 17.72], [3.779, 4.269, 23.569], [5.157, 7.766, 22.093], [7.74, 6.014, 23.191], [10.479, 2.516, 18.028], [1.342, 7.77, 23.612], [8.995, 2.518, 21.61], [5.151, 0.768, 22.092], [3.147, 9.919, 16.028], [7.628, 7.678, 19.629], [7.94, 6.263, 17.592], [10.401, 0.77, 22.094], [4.937, 0.72, 19.95], [6.449, 7.598, 17.922], [3.629, 9.538, 19.429], [6.592, 7.765, 23.618], [3.656, 5.957, 19.292], [0.834, 0.639, 18.319], [7.74, 9.519, 23.189], [3.694, 2.631, 19.526], [10.13, 0.784, 19.98], [2.114, 3.865, 16.104], [2.489, 6.017, 23.189], [6.267, 9.517, 21.803], [2.488, 2.519, 23.197], [9.027, 4.269, 23.566], [10.377, 6.125, 18.208], [1.335, 0.767, 23.621], [2.246, 9.334, 17.88], [4.424, 8.863, 15.012], [2.452, 7.745, 19.867], [7.623, 4.278, 19.297], [9.026, 0.767, 23.567], [7.197, 9.533, 17.944], [2.442, 0.917, 19.46], [8.858, 5.965, 19.496], [6.584, 0.768, 23.618], [10.175, 9.459, 18.098], [3.777, 0.77, 23.565], [1.339, 4.271, 23.624], [10.404, 7.77, 22.09], [8.881, 2.54, 19.431], [1.02, 7.763, 18.49], [10.403, 4.267, 22.098], [7.011, 4.49, 15.775], [8.994, 6.02, 21.606], [9.031, 7.771, 23.559], [3.747, 6.015, 21.606], [2.488, 9.522, 23.187], [3.744, 2.522, 21.611], [5.152, 4.264, 22.097], [5.246, 5.797, 17.939], [6.268, 6.013, 21.807], [0.818, 4.431, 17.608], [4.925, 7.881, 19.471], [10.003, 4.821, 16.071], [6.223, 0.813, 18.288], [4.589, 10.166, 17.603], [5.004, 2.576, 17.934], [5.334, 3.673, 14.418], [1.824, 2.247, 15.122], [5.39, 7.527, 12.504], [1.713, 0.924, 16.561], [5.071, 0.578, 13.59], [6.699, 7.398, 15.776], [7.828, 8.687, 13.562], [6.442, 4.085, 17.642], [5.234, 7.181, 14.444], [3.37, 1.074, 14.7], [1.664, 8.77, 15.227], [2.424, 4.075, 19.034], [10.323, 9.782, 13.576], [2.162, 6.141, 15.264], [4.186, 5.581, 14.503]]}, "structure_after_r2SCAN": {"cell_angstrom": [10.5, 10.5, 29.0], "elements": "O O O O Si O Si O O O O O Si O O Si Si Si O Si Si O O O Si O Si O O Si O O O Si O O O O O Si Si O O Si O O O O O Si Si O O O O O O Si Si O Si O O O Si Si O O Si O O Si O Hf Hf O O O O O O O O O O O O Hf O O Hf Hf O O O Hf Hf O O Hf O Hf Hf O Hf Hf Hf Hf O O Hf O Hf O O O O O O O O O O Hf O O O O Hf Hf Hf Hf O O O O Hf O Hf O O Hf O O Sn O O Ag Sn O O Ag O Ag Sn Sn O O O O Ag O", "tags": "010011110010000101000110111100010010000011101100100010111111000110101101212112222211122112221222111211121121112222121111211121222112122222212111111111111111111111", "positions_angstrom": [[7.958, 3.794, 7.737], [5.995, 8.424, 10.128], [5.118, 6.359, 5.437], [9.864, 5.05, 6.186], [2.972, 9.572, 9.697], [0.931, 2.769, 9.927], [3.506, 5.028, 10.705], [6.557, 10.284, 12.41], [9.252, 0.925, 7.888], [0.346, 1.408, 5.755], [4.57, 4.17, 11.655], [6.62, 9.999, 7.751], [1.799, 3.466, 8.699], [5.679, 4.941, 7.526], [5.818, 0.955, 5.578], [0.757, 6.461, 11.686], [1.825, 1.175, 6.433], [4.805, 7.697, 10.992], [1.164, 7.209, 6.644], [4.845, 2.131, 6.128], [5.746, 4.946, 5.893], [6.278, 3.652, 9.753], [6.398, 2.256, 11.873], [1.703, 10.051, 6.438], [0.968, 1.263, 10.555], [3.418, 8.603, 10.929], [8.418, 5.867, 11.894], [7.328, 4.677, 11.801], [5.318, 7.782, 7.766], [0.31, 5.913, 7.218], [3.46, 8.271, 6.092], [2.122, 5.587, 11.411], [8.858, 8.914, 8.917], [5.643, 9.071, 8.7], [0.92, 7.381, 13.033], [2.117, 8.838, 8.517], [7.311, 4.863, 5.428], [4.976, 3.59, 5.376], [1.847, 2.175, 7.721], [2.095, 8.552, 6.918], [9.435, 7.481, 9.545], [0.856, 1.358, 12.172], [7.724, 0.611, 10.122], [9.296, 1.217, 6.259], [2.168, 6.407, 17.362], [3.131, 4.032, 9.463], [4.357, 10.012, 9.018], [9.771, 6.56, 8.243], [8.32, 6.825, 10.553], [6.4, 3.652, 8.21], [5.002, 7.804, 6.166], [8.697, 2.614, 5.682], [0.317, 7.471, 10.458], [8.28, 0.032, 5.709], [10.28, 0.275, 10.108], [8.75, 1.303, 12.471], [4.373, 6.307, 10.242], [8.957, 0.037, 9.215], [7.373, 0.944, 11.693], [10.01, 5.418, 11.89], [6.719, 10.214, 6.113], [3.318, 1.574, 5.855], [5.481, 2.404, 7.638], [-0.064, 1.534, 14.527], [10.133, 0.808, 13.117], [8.514, 4.124, 6.24], [2.318, 0.449, 10.211], [6.064, 8.851, 5.489], [6.122, 3.741, 11.32], [8.093, 6.485, 13.339], [1.253, 4.799, 7.95], [0.26, 8.453, 14.139], [6.157, 2.674, 21.414], [8.598, 9.658, 19.13], [7.622, 2.672, 22.806], [10.039, 7.958, 19.631], [9.985, 4.409, 19.527], [0.904, 6.174, 21.417], [0.904, 9.679, 21.414], [0.907, 2.677, 21.423], [8.88, 9.687, 21.216], [3.668, 7.928, 23.173], [4.661, 4.418, 19.635], [7.568, 0.952, 19.402], [9.715, 7.687, 15.085], [6.474, 4.42, 23.236], [3.631, 9.688, 21.217], [8.377, 6.064, 15.376], [7.418, 2.447, 17.373], [3.666, 4.426, 23.183], [5.044, 7.922, 21.707], [7.626, 6.171, 22.805], [10.36, 2.611, 17.658], [1.229, 7.927, 23.226], [8.882, 2.675, 21.224], [5.038, 0.924, 21.706], [3.064, 10.057, 15.715], [7.527, 7.869, 19.299], [7.729, 6.381, 17.337], [10.288, 0.927, 21.708], [4.832, 0.887, 19.568], [6.304, 7.804, 17.654], [3.505, 9.687, 19.087], [6.479, 7.922, 23.232], [3.502, 6.092, 18.927], [0.765, 0.786, 17.977], [7.627, 9.676, 22.802], [3.543, 2.752, 19.139], [10.024, 0.927, 19.604], [1.835, 4.07, 15.668], [2.376, 6.174, 22.802], [6.154, 9.674, 21.417], [2.375, 2.676, 22.811], [8.914, 4.426, 23.18], [10.218, 6.303, 17.783], [1.222, 0.924, 23.235], [2.136, 9.511, 17.533], [4.167, 8.73, 14.838], [2.321, 7.885, 19.466], [7.5, 4.417, 18.994], [8.913, 0.924, 23.181], [7.127, 9.706, 17.583], [2.309, 1.008, 19.231], [8.741, 6.132, 19.132], [6.471, 0.924, 23.232], [10.079, 9.637, 17.705], [3.664, 0.927, 23.179], [1.226, 4.428, 23.238], [10.291, 7.927, 21.704], [8.765, 2.68, 19.046], [0.892, 7.917, 18.074], [10.29, 4.424, 21.712], [6.77, 4.673, 15.495], [8.881, 6.177, 21.22], [8.918, 7.928, 23.173], [3.634, 6.172, 21.22], [2.375, 9.679, 22.801], [3.631, 2.679, 21.225], [5.038, 4.421, 21.711], [5.081, 5.991, 17.596], [6.155, 6.17, 21.421], [0.636, 4.556, 17.295], [4.819, 8.032, 19.196], [9.724, 4.76, 15.843], [6.119, 0.97, 17.932], [4.539, 10.241, 17.276], [4.861, 2.716, 17.544], [5.125, 3.518, 14.306], [1.679, 2.334, 14.891], [5.387, 7.451, 12.442], [2.059, 1.339, 16.532], [4.819, 0.594, 13.252], [6.603, 7.59, 15.516], [7.628, 8.781, 13.548], [6.268, 4.261, 17.375], [5.093, 7.078, 14.353], [3.1, 1.096, 14.26], [1.439, 9.105, 15.006], [2.294, 4.215, 18.665], [10.072, 9.68, 13.262], [2.078, 6.287, 14.962], [4.069, 5.477, 14.307]]}, "run_times": ["melt and quench of 2 cells with the learned potential PET-MAD, 64 runs (162 atoms): 2,588 to 4,811 s each on 4 vCPUs (AMD EPYC, Intel Xeon).", "r²SCAN relaxation, 127 runs (162 atoms): 123 to 1,212 s each on 16 vCPUs (AMD EPYC, Intel Xeon).", "HSE06 single point, 3 runs (162 atoms): 427 to 565 s each on 16 vCPUs (AMD EPYC)."]}